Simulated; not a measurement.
{"formula": "HfMo2", "space_group": "Fd-3m", "property": "relaxed structure and ground state", "method": {"name": "AM05", "program": "VASP 6.6.1", "in_general": "The crystal is relaxed with density functional theory in VASP, a plane-wave PAW code, using AM05, a GGA functional, with spin. DFT starts from a learned potential's guess (PET-MAD or PET-OMat) where that lies near the starting structure, and from the starting structure too where the guess goes far. A few collinear magnetic orders are tried wherever a moment survives, and the relaxation keeps the starting symmetry unless such an order lowers it. All this is at 0 K, for perfectly ordered crystals, without zero-point energy, spin–orbit coupling, a Hubbard U or long-range dispersion forces. VASP gives the energies, forces and stresses, and our own optimiser moves the atoms and the cell, with the stress corrected for the finite cutoff."}, "structure": {"origin_choice": 2, "cell": {"a": 7.482}, "sites": [["Hf", "8a", 0.125, 0.125, 0.125], ["Mo", "16d", 0.5, 0.5, 0.5]], "relaxed_in": "AM05", "starting_structure": "a measured one from the Crystallography Open Database", "before_relaxation": {"space_group": "Fd-3m", "origin_choice": 2, "cell": {"a": 7.545}, "sites": [["Hf", "8a", 0.125, 0.125, 0.125], ["Mo", "16d", 0.5, 0.5, 0.5]]}}, "values": {"volume_Å3_per_atom": 17.45, "density_g_per_cm3": 11.75, "formation_energy_eV_per_atom": -0.152, "band_gap_eV": 0.0, "magnetic_order": "none"}, "measured": ["Measured at an unlisted temperature: a = 7.545 Å (Rapp, Journal of the Less-Common Metals 21, 27, 1970; COD 1522747). The relaxed volume is 2.5% smaller."], "notes_on_the_results": {"notes": ["Relaxed HfMo₂: space group Fd-3m, 6 atoms in the primitive cell, 17.45 Å³ per atom, 11.75 g/cm³", "Neighbours: Hf has 12 Mo at 3.10 Å and 4 Hf at 3.24 Å. Mo has 6 Mo at 2.65 Å and 6 Hf at 3.10 Å [icosahedron].", "Formation energy: −0.152 eV per atom, from hcp Hf (space group P6_3/mmc) and bcc Mo (space group Im-3m).", "Magnetism: no moments. No lower state came from starting with parallel spins.", "Band gap (AM05): none, so it is a metal. The density of states at the Fermi level, averaged over about 0.1 eV, is 0.49 per eV per atom."]}, "run_times": {"this_calculation": ["VASP, AM05 single point, 4 runs (6 atoms): from 28 s (4×4×4 k-mesh, spin-polarised, light settings) to 40 s (6×6×6 k-mesh, spin-polarised, light settings) on 16 vCPUs (AMD EPYC), summing to 2.2 min.", "The learned potential PET-OMat, finite-difference Hessian to precondition DFT's relaxation (6 atoms): 11 s on 4 vCPUs (AMD EPYC).", "VASP, AM05 relaxation (6 atoms, 6×6×6 k-mesh, 3 steps): 72 s on 16 vCPUs (AMD EPYC).", "VASP, AM05 single point with band energies (6 atoms, 432 k-points, bands at 45 k-points): 46 s on 16 vCPUs (AMD EPYC).", "Together these used 68 vCPU-minutes."]}}